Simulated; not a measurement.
{"formula": "Rb2Pb3O6", "space_group": "C2/m", "property": "spin–orbit splittings at the band edges", "method": {"name": "r²SCAN with spin–orbit coupling", "program": "dft", "known_error": "In our tests on 11 semiconductors with no atom heavier than tellurium, r²SCAN's split-off energies were typically 5% under the measured ones (in Carrier and Wei, arXiv:cond-mat/0403409), while its gaps are usually too narrow, and its spin splittings have had only one test against measurement (Sakano et al., arXiv:1205.3005)."}, "notes": ["The bands, and so the gap, were made self-consistent with spin–orbit coupling, with no atom moved.", "The crystal has an inversion, which with time reversal keeps every level twofold, so no band's spins are split.", "Coordinates of k are in the reciprocal axes of the conventional cell.", "The remaining notes are on the crystal's structure and ground state.", "The gap in r²SCAN is typically 20 to 30% too narrow, by our tests."], "values": {"r²SCAN_gap_without_the_coupling_eV": 1.34, "r²SCAN_gap_with_the_coupling_eV": 1.34, "valence_top_at": "near k = (0.42, 0.42, 0.08)", "conduction_bottom_at": "near k = (0, 0.33, 0)", "valence_spin_splitting_meV": 0, "valence_spin_splitting_coefficient_α_eV_Å": 0, "conduction_spin_splitting_meV": 0, "conduction_spin_splitting_coefficient_α_eV_Å": 0}, "structure": {"cell": {"a": 5.974, "b": 10.471, "c": 6.899, "beta": 105.36}, "sites": [["Rb", "4g", 0, 0.1619, 0], ["Pb", "2c", 0, 0, 0.5], ["Pb", "4h", 0, 0.3351, 0.5], ["O", "4i", 0.3152, 0, 0.3227], ["O", "8j", 0.2349, 0.1882, 0.6767]], "relaxed_in": "r²SCAN", "starting_structure": "a calculated one from the Alexandria database"}, "ground_state": {"method": "r²SCAN", "program": "dft", "energy_above_hull_meV_per_atom": 56, "magnetic_order": "none"}, "notes_on_the_results": {"notes": ["Without the coupling, neither edge is a threefold level that lies clear of the other bands, so no split-off energy is given."]}, "run_times": {"this_property": ["r²SCAN+SOC single point with band energies (11 atoms, 48 k-points, with a search for the band edges over many further k-points): 9 s on 16 vCPUs (Intel Xeon)."]}}